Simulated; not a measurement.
{"formula": "Li2CaCrO4", "space_group": "I-42m", "property": "refractive index and optical absorption", "method": {"name": "r²SCAN+U by independent particles, moved to HSE06's gap, without excitons, local fields, phonons or spin–orbit coupling", "program": "dft", "known_error": "We have no test on magnets, and in our tests on 54 other crystals with direct gaps over 1.2 eV, it missed the refractive index measured below the gap by 3% on average."}, "notes": ["In a magnet one shift for all transitions is crude, and those within an ion's own shell, which colour many such crystals, are missing.", "The onsets share the error of HSE06's gap. In our tests on 44 magnetic insulators of 3d metals, HSE06 missed the measured gap, mostly an edge of absorption, by 0.7 eV on average, and was usually too wide.", "The remaining notes are on the crystal's structure and ground state.", "In our tests on oxides, the gap in r²SCAN with a U missed measured ones by 0.5 eV on average, and was about as often too wide as too narrow.", "r²SCAN+U can choose the wrong magnetic order, or give one to a crystal that really has none."], "values": {"refractive_index_at_long_wavelengths": 1.89, "electronic_permittivity": 3.56, "refractive_index_at_589_nm": 1.93, "refractive_index_at_589_nm_by_polarisation": {"across c": 1.93, "along c": 1.92}, "birefringence_at_long_wavelengths": 0.009, "birefringence_at_589_nm": 0.01, "abbe_number": 31, "onset_of_direct_absorption_at_1_per_μm_eV": 4.16, "onset_above_band_gap_eV": 0.04, "onset_of_direct_absorption_at_10_per_μm_eV": 4.24, "direct_absorption_at_589_nm_per_μm": 0, "efficiency_of_an_ideal_solar_cell_0.5_μm_thick_by_direct_absorption_percent": 0.0}, "structure": {"cell": {"a": 5.149, "c": 6.512}, "sites": [["Li", "4d", 0, 0.5, 0.25], ["Ca", "2a", 0, 0, 0], ["Cr", "2b", 0, 0, 0.5], ["O", "8i", 0.2029, 0.2029, 0.3483]], "relaxed_in": "r²SCAN+U (U = 1 eV on Cr)", "starting_structure": "a calculated one from the Alexandria database"}, "ground_state": {"method": "r²SCAN+U", "program": "dft", "energy_above_hull_meV_per_atom": 40, "magnetic_order": "antiferromagnetic"}, "notes_on_the_results": {"notes": ["Every transition is moved up by 1.60 eV, which makes the least direct gap 4.16 eV, as in HSE06. The band gap in HSE06 is 4.12 eV, and without phonons nothing is absorbed between the two.", "The transition across r²SCAN+U's least direct gap is weak: its Kane energy 2|p|²/m is 0.05 eV, as a mean over polarisations (0.07 across c and 0.00 along c). The first transition at that point whose mean Kane energy is 1 eV or more lies 2.96 eV higher. But absorption is strong just above that gap, so the transition across the least direct gap doesn't describe the edge.", "Some polarisation reaches 1 per μm at 4.16 eV, and at 4.33 eV all of them do, a spread of 0.17 eV. By axis, it is first reached at 4.16 eV across c and 4.33 eV along c.", "Up to 11 eV, the mean ε₂, smoothed by 0.1 eV, has 5 peaks, of which the lowest in energy and the most prominent are 1.1 at 4.4 eV, 7.2 at 7.4 eV, 6.0 at 8.1 eV and 3.4 at 10.2 eV."]}, "run_times": {"this_property": ["HSE06 single point with band energies (16 atoms, 54 k-points, bands at 5 k-points, spin-polarised): 45 s on 16 vCPUs (Intel Xeon).", "r²SCAN+U single point with independent-particle optics (16 atoms, 216 k-points, 116 bands, k·p interpolation between the k-points, spin-polarised): 3.7 min on 4 vCPUs (Intel Xeon).", "r²SCAN+U single point with independent-particle optics (16 atoms, 216 k-points, 1 k-point for the optics, 44 empty bands, spin-polarised): 2.0 min on 4 vCPUs (Intel Xeon).", "Together these used 35 vCPU-minutes."]}}